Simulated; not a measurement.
{"formula": "HgGeS", "space_group": "P3m1", "property": "dielectric response", "method": {"name": "r²SCAN perturbation theory for the field, and r²SCAN+rVV10 finite displacements for the vibrations, at 0 K", "program": "dft", "known_error": "In our tests against measurements, in r²SCAN, electronic permittivities of main-group and closed-shell compounds were typically 4% too high (65 crystals), and static ones under 20 were 4% off (85, mostly measured at room temperature)."}, "notes": ["In our tests on crystals that have gaps under 1.5 eV and no Pb or Bi, the electronic permittivity was up to 40% off.", "The indices and the reflectance, at normal incidence, hold well below the gap and above the vibrations, and the polarisability is by Clausius and Mossotti's relation. A single permittivity is a mean over directions, and the single index and the reflectance follow from the mean electronic permittivity. The principal indices are listed lowest first, and the birefringence is their spread.", "Tensors have x along a and y in the plane of a and b, and a Born tensor is that of the atom at its site's listed position, with a row for each direction of the field.", "The listed frequencies are harmonic, at Γ and transverse, with each degenerate set given once. Stability away from Γ wasn't calculated.", "The static permittivity is for a cell that keeps its shape, so it leaves out any part from a piezoelectric strain.", "The values leave out spin–orbit coupling.", "The remaining notes are on the crystal's structure and ground state.", "Without spin–orbit coupling, a narrow gap in r²SCAN+rVV10 of a compound of Sb, Te, Hg or Tl can be too wide as well as too narrow."], "structure": {"cell": {"a": 3.438, "c": 7.331}, "sites": [["Hg", "1a", 0, 0, 0], ["Ge", "1b", "1/3", "2/3", 0.3986], ["S", "1c", "2/3", "1/3", 0.5833]], "relaxed_in": "r²SCAN+rVV10", "starting_structure": "a calculated one from the Alexandria database"}, "values": {"static_permittivity": 13.3, "electronic_permittivity": 11.1, "ionic_permittivity": 2.24, "refractive_index": 3.33, "principal_refractive_indices": [2.99, 3.487, 3.487], "birefringence": 0.497, "reflectance_below_the_gap": 0.289, "electronic_polarisability_Å3_per_formula_unit": 13.8, "static_permittivity_tensor": [[15.3, 0, 0], [0, 15.3, 0], [0, 0, 9.32]], "electronic_permittivity_tensor": [[12.2, 0, 0], [0, 12.2, 0], [0, 0, 8.94]], "born_charges_e": [{"site": "Hg", "mean": 0.12, "tensor": [[0.14, 0, 0], [0, 0.14, 0], [0, 0, 0.07]]}, {"site": "Ge", "mean": 2.01, "tensor": [[2.37, 0, 0], [0, 2.37, 0], [0, 0, 1.28]]}, {"site": "S", "mean": -2.12, "tensor": [[-2.51, 0, 0], [0, -2.51, 0], [0, 0, -1.35]]}], "infrared_active_frequencies_cm-1": [22, 51, 247, 378], "permittivity_that_each_adds": [0.14, 0.01, 1.97, 0.12], "other_optical_frequencies_cm-1": [], "highest_polar_longitudinal_frequency_cm-1": 386}, "ground_state": {"method": "r²SCAN+rVV10", "program": "dft", "energy_above_hull_meV_per_atom": 83, "magnetic_order": "none"}, "notes_on_the_results": {"notes": ["Of the 2.24 that the ions add to the mean permittivity, 1.97 comes from the vibration at 247 cm⁻¹ (kinetic energy 70% S and 30% Ge). The lowest vibration that adds 0.1 or more is at 22 cm⁻¹ (46% Ge, 34% Hg and 19% S), and adds 0.14. The polar vibrations' mean frequency, weighted by what each adds and taken over inverse squares, is 84 cm⁻¹.", "The lowest optical vibration's kinetic energy is 46% Ge, 34% Hg and 19% S, and the highest one's 69% S and 31% Ge."]}, "run_times": {"this_property": ["r²SCAN+rVV10 finite-difference Γ-point phonons with their ground state (3 atoms, 243 k-points): 31 s on 4 vCPUs (AMD EPYC).", "r²SCAN DFPT permittivity and Born charges with their ground state (3 atoms, 243 k-points, 1,944-point k-mesh for the density and further k-points of its own for the field's response): 84 s on 4 vCPUs (AMD EPYC).", "Together these used 7.7 vCPU-minutes."]}}